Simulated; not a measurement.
{"formula": "EuCuTeF", "space_group": "P4/nmm", "property": "surface energy and band edges", "of": {"face": "(1 0 0)", "termination": "EuCuTeF, with EuCuTeF at 2.10 Å beneath it as cut"}, "method": {"name": "r²SCAN on a slab, with HSE06 for the band edges that are marked so", "program": "our DFT code", "known_error": "Magnets with a gap are untested, and on ten faces of other crystals ionisation energies were on average 0.8 eV too low in r²SCAN and 0.4 eV off in HSE06, and up to 1.7 and 1.1 too low."}, "notes": ["The slab was started in the crystal's magnetic order, and no other was tried at the face.", "The band edges are the crystal's own, and leave out the face's states in the gap.", "The moments are sizes, for each element's outermost atoms, however deep those lie. Each is within a sphere whose radius is about 0.4 of its atom's shortest bond, so a change in that bond at the face changes the value by that alone.", "The cut breaks 10.4 Eu–Te (3.37 Å), 5.2 Cu–Te (2.65 Å) and 5.2 Eu–F (2.51 Å) bonds per nm², besides 5.2 Cu–Cu (2.97 Å) contacts, for the two new faces together.", "The slab's atoms weren't shaken in DFT, so any distortion that orders the orbitals at the face may have been missed. In our tests with a U on six faces whose ions have a choice of orbitals, shaking lowered two surface energies, by 12 and 23%.", "The slab is bare and stoichiometric. A learned potential (PET-OMat) chose its cut and starting positions, from which r²SCAN relaxed it, with its middle held. A reconstruction may have been missed.", "The remaining notes are on the crystal's structure and ground state.", "r²SCAN can make the volume of a compound of divalent Eu 5% too small.", "r²SCAN puts europium's filled 4f states too high, so the real gap may be much wider than r²SCAN's.", "With spin–orbit coupling a gap in r²SCAN is usually too narrow, so it needn't be nearer the real one than the gap without.", "r²SCAN can choose the wrong magnetic order, or give one to a crystal that really has none."], "caution": "Some of these results are doubtful; see the notes after them.", "structure": {"origin_choice": 2, "cell": {"a": 4.205, "c": 9.148}, "sites": [["Eu", "2c", 0.25, 0.25, 0.3493], ["Cu", "2a", 0.75, 0.25, 0], ["Te", "2c", 0.25, 0.25, 0.8232], ["F", "2b", 0.75, 0.25, 0.5]], "relaxed_in": "r²SCAN", "starting_structure": "a calculated one from the Materials Project", "slab": {"atoms": 40, "thickness_A": 21.0, "surface_cell": {"a": 4.21, "b": 9.15, "gamma": 90.0}}}, "values": {"surface_energy_J_per_m2": 0.56, "ionisation_energy_eV": 2.78, "electron_affinity_eV": 1.9, "ionisation_energy_hse06_eV": 3.91, "electron_affinity_hse06_eV": 1.67, "gap_at_face_eV": 0.59, "empty_surface_states_below_conduction_bottom_eV": 0.29, "tensile_surface_stress_averaged_over_directions_N_per_m": 0.1, "outer_atoms_move_out_from_slab_middle_A": {"Eu": -0.23, "Cu": -0.54, "Te": 0.27, "F": -0.06}, "moment_within_spheres_of_topmost_atoms_μB": {"Eu": 6.72}, "their_moment_within_spheres_in_the_crystal_μB": {"Eu": 6.76}}, "ground_state": {"method": "r²SCAN", "program": "our DFT code", "energy_above_hull_meV_per_atom": 37, "magnetic_order": "ferromagnetic", "kind_of_order_is_decided_in_this_method": false}, "notes_on_the_results": {"notes": ["The band edges in HSE06 rest on its gap for the crystal, of 2.24 eV. With divalent europium this gap depends on the code: VASP's is usually about 0.3 eV narrower than our DFT code's.", "The surface stress isn't converged with thickness: a thinner slab gives 0.3 N/m.", "The values leave out spin–orbit coupling, which takes the crystal's gap from 0.88 to 0.61 eV, and can move both band edges.", "The remaining notes are on the crystal's structure and ground state.", "Going by its formulas, the lowest mixture of competing phases holds more trivalent Eu than the crystal does. r²SCAN binds that ion too weakly, and so puts the crystal too low against that mixture.", "The magnetic order is undecided, since the lowest states are too close to rank with confidence.", "The gap depends on the order: in r²SCAN and on the same k-points, another state, with opposed spins and no net moment, has a gap that is 0.06 eV wider."]}, "run_times": {"this_property": ["The learned potential PET-OMat, first guess at the structure, which DFT may not use (8 atoms): 11 s on 4 vCPUs (Intel Xeon).", "The learned potential PET-OMat, screening and relaxations of candidate slabs, 3 runs (at most 96 atoms): from 32 s (1 face) to 3.1 min (12 faces) on 16 vCPUs, summing to 4.4 min.", "Our DFT code, r²SCAN relaxation in a fixed cell, 8 runs (spin-polarised, cell with vacuum): from 52 s (24 atoms, 18 k-points, 4 steps) to 2.4 min (40 atoms, 18 k-points, 7 steps) on 16 vCPUs, summing to 12 min.", "Our DFT code, r²SCAN single point, 9 runs (spin-polarised, cell with vacuum): from 31 s (24 atoms, 21 k-points) to 93 s (48 atoms, 21 k-points) on 16 vCPUs, summing to 8.3 min.", "Our DFT code, r²SCAN single point, 5 runs (spin-polarised): from 15 s (8 atoms, 224 k-points) to 98 s (24 atoms, 8 k-points, cell with vacuum) on 4 vCPUs, summing to 4.3 min.", "Our DFT code, r²SCAN single point with band energies, 4 runs (bands at 21 k-points, spin-polarised, cell with vacuum): from 86 s (40 atoms, 28 k-points) to 2.4 min (40 atoms, 21 k-points) on 16 vCPUs (AMD EPYC), summing to 7.6 min.", "Our DFT code, r²SCAN single point with band energies, 2 runs (8 atoms, bands at 1 k-point, spin-polarised): 12 s (75 k-points) and 17 s (128 k-points) on 4 vCPUs (Intel Xeon).", "Our DFT code, HSE06 single point with band energies (8 atoms, 75 k-points, bands at 5 k-points, spin-polarised): 28 s on 16 vCPUs (AMD EPYC).", "Our DFT code, HSE06 single point with band energies (8 atoms, 75 k-points, bands at 1 k-point, spin-polarised): 28 s on 16 vCPUs (AMD EPYC).", "Our DFT code, HSE06 single point, 3 runs (8 k-points, spin-polarised, cell with vacuum): from 2.8 min (24 atoms) to 4.8 min (32 atoms) on 16 vCPUs (AMD EPYC), summing to 11 min.", "Together these used 12 vCPU-hours.", "These runs were for 4 cuts of its faces together."]}}